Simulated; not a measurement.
{"formula": "Cs2Bi(CO3)2", "space_group": "C2/m", "property": "band gap", "method": {"name": "HSE06, without phonons or spin–orbit coupling, but for the values that name the coupling", "program": "dft", "known_error": "We have no test on such magnets, and in our tests on 44 magnetic insulators of 3d metals HSE06 missed the measured gap by 0.7 eV on average."}, "notes": ["Whether the gap is direct is judged in the zone of the magnetic cell, which is twice as large as the crystal's primitive cell and folds its bands.", "That is with the moments along c, and is only an estimate, since a magnet's band edges may be other states in the two methods.", "The remaining notes are on the crystal's structure and ground state.", "r²SCAN can choose the wrong magnetic order, or give one to a crystal that really has none."], "caution": "The crystal's structure or ground state is in some doubt; see the notes after the results.", "structure": {"cell": {"a": 12.275, "b": 5.215, "c": 7.318, "beta": 114.61}, "sites": [["Cs", "4i", 0.1866, 0, 0.6926], ["Bi", "2a", 0, 0, 0], ["C", "4i", 0.4914, 0, 0.7787], ["O", "4i", 0.4011, 0, 0.0888], ["O", "8j", 0.0652, 0.2857, 0.2885]], "relaxed_in": "r²SCAN", "starting_structure": "a calculated one from the Alexandria database"}, "values": {"band_gap_eV": 2.12, "gap_type": "indirect, but nearly direct", "least_direct_gap_eV": 2.14, "band_gap_with_spin_orbit_eV": 1.78, "sizes_of_the_largest_moments_within_atomic_spheres_μB": {"Bi": 0.18}}, "ground_state": {"method": "r²SCAN", "program": "dft", "energy_above_hull_meV_per_atom": 66, "band_gap_eV": 1.56, "band_gap_with_spin_orbit_eV": 1.23, "magnetic_order": "antiferromagnetic"}, "notes_on_the_results": {"notes": ["The gap with spin–orbit coupling is HSE06's, less the 0.34 eV that the coupling takes from the gap in r²SCAN on this structure.", "The remaining notes are on the crystal's structure and ground state.", "The crystal's relaxation moved far from the starting structure."]}, "run_times": {"this_property": ["HSE06 single point with band energies (22 atoms, 18 k-points, bands at 9 k-points, spin-polarised): 81 s on 16 vCPUs (Intel Xeon)."]}}